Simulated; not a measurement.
{"formula": "Ca3CuAu3", "space_group": "C2/m", "property": "Mössbauer parameters", "of": {"nucleus": "197Au"}, "method": {"name": "r²SCAN", "program": "dft", "known_error": "Those of linear gold(I) were 11 to 38% too small, and those of square-planar gold(III) up to 1.9 mm/s off, most of all where the measured one is near zero."}, "notes": ["Spin–orbit coupling is left out, which can move the gradients at and beside Au. In our tests it moved some heavy elements' by next to nothing, and Bi's in Bi₂Se₃ by over half.", "Where the asymmetry is near 1, the signs and Vzz's axis say little.", "The line was fitted to shifts from −1.47 to +2.45 mm/s, so one outside that range may be further off."], "structure": {"cell": {"a": 10.84, "b": 4.22, "c": 15.073, "beta": 109.09}, "sites": [["Ca", "4i", 0.0338, 0, 0.3907], ["Ca", "4i", 0.1035, 0, 0.9204], ["Ca", "4i", 0.2453, 0, 0.2365], ["Cu", "4i", 0.268, 0, 0.6084], ["Au", "4i", 0.3614, 0, 0.4549], ["Au", "4i", 0.383, 0, 0.9215], ["Au", "4i", 0.4682, 0, 0.7616]], "relaxed_in": "r²SCAN", "starting_structure": "a calculated one from the Alexandria database"}, "values": {"sites": {"Au1": {"isomer_shift_mm_per_s": null, "quadrupole_splitting_mm_per_s": 1.52, "Vzz_1e21_V_per_m2": 12.9, "asymmetry": 0.84, "Vzz_axis": "at 82° to its shortest bond (to Cu)"}, "Au2": {"isomer_shift_mm_per_s": null, "quadrupole_splitting_mm_per_s": 1.22, "Vzz_1e21_V_per_m2": 10.3, "asymmetry": 0.85, "Vzz_axis": "along b"}, "Au3": {"isomer_shift_mm_per_s": null, "quadrupole_splitting_mm_per_s": -1.75, "Vzz_1e21_V_per_m2": -15.3, "asymmetry": 0.71, "Vzz_axis": "towards a neighbouring Cu"}}}, "ground_state": {"method": "r²SCAN", "program": "dft", "energy_above_hull_meV_per_atom": 41, "magnetic_order": "none"}, "notes_on_the_results": {"notes": ["The parameters are for atoms at rest. Velocities are for the γ ray of 77.3 keV. The splitting has the sign of eQVzz, for the ground level's tabulated quadrupole moment Q of +547 mb (Stone, IAEA, INDC(NDS)-0833, 2021). A site's number counts its element's sites in the structure's order.", "At Au1 the isomer shift comes out as +5.63 mm/s.", "At Au2 the isomer shift comes out as +6.46 mm/s.", "At Au3 the isomer shift comes out as +6.44 mm/s.", "By Löwdin's projections in the DFT code, Au1's d orbitals hold 9.73 electrons, and dxy + dx²−y² − (dxz + dyz)/2 − dz² is 0.00, with z along the axis of Vzz; Au2's d orbitals hold 9.72 electrons, and dxy + dx²−y² − (dxz + dyz)/2 − dz² is −0.01, with z along the axis of Vzz; Au3's d orbitals hold 9.71 electrons, and dxy + dx²−y² − (dxz + dyz)/2 − dz² is +0.01, with z along the axis of Vzz. These counts move charge from anions to cations, so they compare only between sites with like neighbours, and to about 0.03 electron. A positive imbalance makes Vzz more positive, but uneven p orbitals, which aren't counted, often outweigh it.", "The isomer shift is against a source in Pt, from the density at the nucleus by a straight line that is fitted to the measured shifts of 12 sites. It misses those by nearly a fifth of their range, so the shift isn't given as a value."]}, "run_times": {"this_property": ["r²SCAN single point with electric field gradients (14 atoms, 720 k-points): 2.9 min on 16 vCPUs (Intel Xeon).", "r²SCAN single point with electric field gradients on a coarser k-mesh as a check (14 atoms, 288 k-points): 3.4 min on 4 vCPUs (Intel Xeon).", "r²SCAN single point (14 atoms, 288 k-points): 24 s on 16 vCPUs (AMD EPYC).", "Together these used 67 vCPU-minutes."]}}